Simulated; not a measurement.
{"formula": "PrPdPb", "space_group": "P-62m", "property": "surface energy and work function", "of": {"face": "(1 1 -2 1)", "terminations": ["2 Pd, with 2 Pr at 0.26 Å beneath it as cut", "PdPb, with Pr at 0.50 Å beneath it as cut"]}, "method": {"name": "r²SCAN on a slab", "program": "our DFT code", "known_error": "In our r²SCAN tests, work functions were 0.2 eV too low on average and up to 0.7 (37 faces of 16 crystals), and five elements' mean surface energies within 21% of measurement; compounds' are untested."}, "notes": ["The surface stress is rough: in our test on one face of a metal, it went from 0.8 to 1.9 N/m with the mesh and the thickness.", "The cut breaks 11.6 Pr–Pb (3.34 to 3.48 Å), 9.1 Pr–Pd (3.15 to 3.19 Å), 6.5 Pd–Pb (2.89 to 2.95 Å) and 2.6 Pb–Pb (3.47 Å) bonds per nm², for the two new faces together.", "The slab's two sides differ, so its energy and stress are their means, and any pair of numbers is in the order of the terminations.", "The slab is bare and stoichiometric. A learned potential (PET-OMat) chose its cut and starting positions, from which r²SCAN relaxed it, with its middle held. A reconstruction may have been missed, and no other thickness was tried.", "The values leave out spin–orbit coupling.", "The remaining notes are on the crystal's structure and ground state.", "Pr is calculated as trivalent, with its 4f electrons held in the core, so their moment and levels are left out. Its PAW file is pslibrary's, regenerated with an added f projector that was set by agreement with VASP.", "The ground state's values with spin–orbit coupling are our DFT code's without it, plus the changes that VASP finds in r²SCAN, since our DFT code can't add it with our PAW files that hold 4f electrons in the core."], "caution": "The crystal's structure or ground state is in some doubt; see the notes after the results.", "values": {"mean_surface_energy_J_per_m2": 0.89, "work_function_eV": [3.39, 3.91], "mean_tensile_surface_stress_averaged_over_directions_N_per_m": 1.3, "outer_atoms_move_out_from_slab_middle_A": [{"Pd": -0.3}, {"Pb": 0.03, "Pd": -0.21}]}, "structure": {"cell": {"a": 7.821, "c": 4.152}, "sites": [["Pr", "3f", 0.4083, 0, 0], ["Pd", "1a", 0, 0, 0], ["Pd", "2d", "1/3", "2/3", 0.5], ["Pb", "3g", 0.7435, 0, 0.5]], "relaxed_in": "r²SCAN", "starting_structure": "a calculated one from the Materials Project", "slab": {"atoms": 36, "thickness_A": 11.4, "surface_cell": {"a": 8.85, "b": 8.85, "gamma": 99.8}}}, "ground_state": {"method": "r²SCAN", "program": "our DFT code", "energy_above_hull_meV_per_atom": 0, "magnetic_order_without_4f_moments": "none"}, "notes_on_the_results": {"notes": ["The remaining notes are on the crystal's structure and ground state.", "Learned potentials relaxed some other structures of this formula and put them higher, and DFT didn't calculate them, so one may still be lower."]}, "run_times": {"this_property": ["The learned potential PET-OMat, first guess at the structure, which DFT may not use (9 atoms): 8 s on 4 vCPUs (Intel Xeon).", "The learned potential PET-OMat, screening and relaxations of candidate slabs, 3 runs (at most 112 atoms): from 22 s (1 face) to 3.4 min (10 faces) on 16 vCPUs (AMD EPYC), summing to 4.4 min.", "Our DFT code, r²SCAN relaxation in a fixed cell, 3 runs (cell with vacuum): from 32 s (18 atoms, 45 k-points, 5 steps) to 1.7 min (36 atoms, 25 k-points, 6 steps) on 16 vCPUs (AMD EPYC), summing to 2.8 min.", "Our DFT code, r²SCAN single point, 3 runs (cell with vacuum): from 26 s (27 atoms, 49 k-points) to 90 s (36 atoms, 49 k-points) on 16 vCPUs (AMD EPYC), summing to 2.5 min.", "Our DFT code, r²SCAN single point, 3 runs (9 atoms): from 32 s (784 k-points) to 2.0 min (1,127 k-points) on 4 vCPUs (AMD EPYC), summing to 4.4 min.", "Together these used 2.9 vCPU-hours.", "These runs were for 3 cuts of its faces together."]}}